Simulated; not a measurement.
{"formula": "BaGa2SiSe6", "space_group": "P1", "property": "relaxed structure and formation energy", "method": {"name": "r²SCAN+rVV10", "program": "dft", "known_error": "On compounds with a large volume per atom in our tests, it missed measured formation enthalpies by 0.06 eV per atom and volumes by 1.7% on average. Its competing phases and elements may have used any of our builds. Put on one zero, their energies agreed within 0.13 meV per atom in nine of ten, but about one magnetic run in fifty ended in another state."}, "notes": ["A learned potential took the relaxation's first steps, and DFT finished it. No distortion of lower symmetry was looked for, except any that an order of spins or orbitals brings, so the crystal may be unstable against one.", "The hull is built from a list of measured and predicted phases of these elements, in the same method. Most of those were relaxed by a learned potential and then loosely by DFT, which in a few left the potential's cell as it was.", "A label such as Ga1 counts that element's sites, in the structure's order.", "The formation energy is relative to bcc Ba, α-Ga, diamond Si and trigonal Se.", "Our list of phases has no other structure of this formula, so none was compared.", "The relaxed crystal is itself among the listed phases, one from the Materials Project.", "The gap in r²SCAN+rVV10 is typically 20 to 30% too narrow, by our tests."], "structure": {"cell": {"a": 6.411, "b": 6.518, "c": 6.644, "alpha": 98.99, "beta": 103.7, "gamma": 98.1}, "sites": [["Ba", "1a", 0, 0, 0], ["Ga", "1a", 0.5352, 0.395, 0.8318], ["Ga", "1a", 0.7988, 0.5354, 0.423], ["Si", "1a", 0.3809, 0.8255, 0.5637], ["Se", "1a", 0.1252, 0.5983, 0.2958], ["Se", "1a", 0.244, 0.131, 0.5821], ["Se", "1a", 0.4367, 0.7412, 0.8892], ["Se", "1a", 0.5724, 0.2576, 0.1487], ["Se", "1a", 0.6999, 0.8804, 0.4719], ["Se", "1a", 0.8844, 0.4487, 0.7651]], "relaxed_in": "r²SCAN+rVV10", "before_relaxation": {"source": "a calculated one from the Materials Project", "space_group": "P1", "cell": {"a": 6.531, "b": 6.655, "c": 6.742, "alpha": 99.87, "beta": 102.6, "gamma": 98.49}, "sites": [["Ba", "1a", 0, 0, 0], ["Ga", "1a", 0.552, 0.4011, 0.8286], ["Ga", "1a", 0.82, 0.5473, 0.4195], ["Si", "1a", 0.3994, 0.8295, 0.5593], ["Se", "1a", 0.1455, 0.6068, 0.2884], ["Se", "1a", 0.2608, 0.1296, 0.5896], ["Se", "1a", 0.4475, 0.7446, 0.8798], ["Se", "1a", 0.592, 0.2691, 0.1455], ["Se", "1a", 0.7201, 0.891, 0.4711], ["Se", "1a", 0.9007, 0.4659, 0.7608]]}}, "values": {"formation_energy_eV_per_atom": -1.054, "energy_above_hull_meV_per_atom": 0, "cohesive_energy_eV_per_atom": 3.99, "band_gap_eV": 2.54, "gap_is_direct": false, "least_direct_gap_eV": 2.7, "density_g_per_cm3": 4.94, "volume_Å3_per_atom": 26.18, "magnetic_order": "none", "dimensions_of_bonding": 3, "is_polar": true, "nearest_neighbours_Å": {"Si–Se": 2.27, "Ga–Se": 2.37, "Ba–Se": 3.49}, "neighbours": {"Ba": "12 Se at 3.49 to 4.16 Å [BaSe₁₂ cuboctahedron]", "Ga1 and Ga2": "4 Se at 2.37 to 2.44 Å [GaSe₄ tetrahedron, angles 101 to 120°]", "Si": "4 Se (3 at 2.27 and 1 at 2.28 Å) [SiSe₄ tetrahedron, angles 103 to 117°]", "Se1, Se2 and Se3": "1 Si at 2.27 to 2.28 Å, 1 Ga at 2.43 to 2.44 Å (Si–Se–Ga 103 to 106°) and 2 Ba at 3.58 to 3.96 Å", "Se4 and Se6": "2 Ga at 2.37 to 2.39 Å (102 to 105° apart) and 2 Ba at 3.58 to 3.66 Å", "Se5": "1 Si at 2.27 Å, 1 Ga at 2.42 Å (Si–Se–Ga 104°) and 2 Ba at 3.49 and 4.16 Å"}, "shortest_distances_of_other_pairs_Å": {"Ga–Si": 3.68, "Ga–Ga": 3.69}, "lowest_mixture_of_other_formulas": [{"formula": "BaGa2Se4", "space_group": "Cccm", "share_of_atoms": 0.7, "formation_energy_eV_per_atom": -1.274, "structure_is_from": "the Materials Project"}, {"formula": "SiSe2", "space_group": "P2_1/c", "share_of_atoms": 0.3, "formation_energy_eV_per_atom": -0.504, "structure_is_by_analogy": true}], "energy_above_that_mixture_meV_per_atom": -11}, "measured": ["Measured on BaGa2SiSe6 (alloy, R3): band gap 2.88 eV.", "Measured on BaGa2SiSe6 (trigonal, R3): band gap 2.88 eV.", "Measured on BaGa2SiSe6 (trigonal, R3): density 4.984 g/cm³ (calculated from X-ray cell)."], "notes_on_the_results": {"notes": ["Through its 12 Se, Ba shares edges with 6 Ba, 6 Ga and 3 Si, and corners with 4 Ga and 2 Si. Through its 4 Se, each Ga shares edges with 3 Ba, and corners with 2 Ba, 2 Ga (Ga–Se–Ga 102 to 105°) and 2 Si. Through its 4 Se, Si shares edges with 3 Ba, and corners with 2 Ba and 4 Ga.", "The SiSe₂ in the mixture lies 15 meV per atom below a measured form, which is in space group Ibam (COD 2107125).", "No moments survive from a start with parallel spins.", "The band gap is indirect, from a point near k = (0.27, 0.29, 0.24) to the zone-boundary point k = (0, 0.5, −0.5). The least direct gap lies at the zone-boundary point k = (0, 0.5, −0.5). Here k is in the reciprocal axes of the conventional cell."]}, "run_times": {"relaxation_and_ground_state": ["The learned potential PET-MAD, first guess at the structure, which DFT may not use (10 atoms): 18 s on 4 vCPUs (AMD EPYC).", "r²SCAN+rVV10 single point (10 atoms, 36 k-points, spin-polarised): 29 s on 4 vCPUs (AMD EPYC).", "r²SCAN+rVV10 single point (10 atoms, 168 k-points): 19 s on 16 vCPUs (AMD EPYC).", "r²SCAN+rVV10 relaxation (10 atoms, 36 k-points, 6 steps): 17 s on 16 vCPUs (AMD EPYC).", "r²SCAN+rVV10 single point with band energies, 3 runs (10 atoms, 48 k-points): from 12 s (bands at 30 k-points) to 21 s (bands at 155 k-points) on 16 vCPUs (AMD EPYC), summing to 46 s.", "Together these used 25 vCPU-minutes."]}}